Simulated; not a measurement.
{"series": "a molecule that passivates one dangling bond and frees an H atom (at H183, a dangling bond on Si, backed by three C) in a stack of nitrided SiO₂ on the polar faces of 4H-SiC, by the molecule", "what_changes": "the molecule", "about": "These values are gathered from the members' own records, and the series may have further members that aren't given here. A pair of members is compared in the methods that have both. The methods disagree on it if two put it in opposite orders, each by more than any stated margin, and it's otherwise too close to tell if one is within that margin. Signs are counted likewise. A percentage is null where the mean size is within the margin. Agreement between methods doesn't show that they're right.", "quantities": [{"quantity": "the barrier from the start, in eV", "methods_and_checks": ["Plane-wave PAW DFT, with waves that fade out about a cutoff of 510 eV and end at 561, the one k-point (¼, ¼, ¼) and 0.01 eV of Gaussian smearing. A learned potential proposed each route, and r²SCAN and HSE06 each relaxed its ends and its elastic band, unless a member's note says otherwise. The other hybrids are single points on HSE06's path, and the other functionals on r²SCAN's. Each member has its own lowest route, so the partner atoms can differ, as well as what the series changes. A route has a start and an end. Each is this route's own local minimum, with the reactants or the products side by side, and their lowest form can lie well under it. A site alone was relaxed once from the clean stack's structure, with no search for lower forms. Against 10 measured activation energies of H₂'s reaction with dangling bonds and of the H's loss, with zero-point terms, HSE06 was 0.35 eV off on average (16% of their size). That missed our marks, but beat predicting no change between like cases. The others' mean misses were: HISS 0.36 eV (17%), r²SCAN 0.39 eV (18%). At the Si and Ge of a channel, its barriers counted from H₂ in the gas were on average 0.33 eV too low (21%), and its energies to free an H atom 0.48 eV too high (18%). Some of the measured barriers count from H₂ dissolved in the oxide, which could move that first error by 0.1 eV (6%) either way. Those are all in Si, SiGe, SiC or SiO₂, and no other material's, passivant's or step's energy was checked."], "members": [{"member": "HCl", "HSE06": 0.25, "HISS": 0.25, "LC-ωPBE": 0.29, "r²SCAN": 0.15, "r²SCAN+rVV10": 0.14, "RPBE": 0.27}, {"member": "HF", "note": "In r²SCAN another route's start, with the reactants placed otherwise, lies 0.12 eV under this one's, so the barrier from there is that much higher. In r²SCAN another route's end, with the products placed otherwise, lies 0.43 eV under this one's, so the barrier from there is that much higher.", "HSE06": 1.01, "HISS": 1.12, "LC-ωPBE": 0.98, "r²SCAN": 0.94, "r²SCAN+rVV10": 0.94, "RPBE": 0.84}, {"member": "H₂", "note": "In HSE06 the end lies under 0.03 eV below the top, and so is hardly a minimum. In r²SCAN the end reacted as it relaxed, so it was relaxed again with H284–H285 held apart, at about a learned potential's distance. It is no minimum, and energies that count from it depend on that distance. In r²SCAN the program warned that the band's barrier is doubtful. In r²SCAN no point of the path is higher than its end, which stands for the top.", "HSE06": 0.61, "HISS": 0.59, "LC-ωPBE": 0.57, "r²SCAN": 0.6, "r²SCAN+rVV10": 0.59, "RPBE": 0.73}, {"member": "H₂O", "note": "In HSE06 and r²SCAN the step between the relaxed ends differs from its name, as Si177–O284 is bonded at both ends.", "HSE06": 0.99, "HISS": 1.08, "LC-ωPBE": 1.06, "r²SCAN": 0.81, "r²SCAN+rVV10": 0.78, "RPBE": 0.82}, {"member": "H₂S", "note": "In HSE06 and r²SCAN the step between the relaxed ends differs from its name, as Si177–S284 is bonded at both ends. In HSE06 the end lies under 0.03 eV below the top, and so is hardly a minimum. In r²SCAN the end reacted as it relaxed, so it was relaxed again with S284–H286 held apart, at about a learned potential's distance. It is no minimum, and energies that count from it depend on that distance. In r²SCAN the program warned that the band's barrier is doubtful. In r²SCAN no point of the path is higher than its end, which stands for the top.", "HSE06": 0.24, "HISS": 0.16, "LC-ωPBE": 0.08, "r²SCAN": 0.19, "r²SCAN+rVV10": 0.17, "RPBE": 0.38}], "agreement": {"margin": 0.05, "all methods": {"on_each_member's_sign": {"agree": 5, "disagree": 0}, "on_each_pair's_order": {"agree": 8, "disagree": 2}}, "HISS against HSE06": {"on_each_member's_sign": {"agree": 5, "disagree": 0}, "on_each_pair's_order": {"agree": 8, "disagree": 0, "too_close_to_tell": 2}, "mean_difference": 0.02, "mean_absolute_difference_as_percent_of_the_mean_size": 9.7, "mean_absolute_difference_in_changes_between_members_as_percent_of_their_mean_size": 21.5}, "LC-ωPBE against HSE06": {"on_each_member's_sign": {"agree": 5, "disagree": 0}, "on_each_pair's_order": {"agree": 8, "disagree": 0, "too_close_to_tell": 2}, "mean_difference": -0.024, "mean_absolute_difference_as_percent_of_the_mean_size": 11.0, "mean_absolute_difference_in_changes_between_members_as_percent_of_their_mean_size": 23.7}, "r²SCAN against HSE06": {"on_each_member's_sign": {"agree": 5, "disagree": 0}, "on_each_pair's_order": {"agree": 8, "disagree": 0, "too_close_to_tell": 2}, "mean_difference": -0.082, "mean_absolute_difference_as_percent_of_the_mean_size": 13.2, "mean_absolute_difference_in_changes_between_members_as_percent_of_their_mean_size": 17.1}, "r²SCAN+rVV10 against HSE06": {"on_each_member's_sign": {"agree": 5, "disagree": 0}, "on_each_pair's_order": {"agree": 8, "disagree": 0, "too_close_to_tell": 2}, "mean_difference": -0.096, "mean_absolute_difference_as_percent_of_the_mean_size": 15.5, "mean_absolute_difference_in_changes_between_members_as_percent_of_their_mean_size": 18.4}, "RPBE against HSE06": {"on_each_member's_sign": {"agree": 5, "disagree": 0}, "on_each_pair's_order": {"agree": 8, "disagree": 0, "too_close_to_tell": 2}, "mean_difference": -0.012, "mean_absolute_difference_as_percent_of_the_mean_size": 20.0, "mean_absolute_difference_in_changes_between_members_as_percent_of_their_mean_size": 39.9}}}, {"quantity": "the reverse barrier, in eV", "methods_and_checks": ["Plane-wave PAW DFT, with waves that fade out about a cutoff of 510 eV and end at 561, the one k-point (¼, ¼, ¼) and 0.01 eV of Gaussian smearing. A learned potential proposed each route, and r²SCAN and HSE06 each relaxed its ends and its elastic band, unless a member's note says otherwise. The other hybrids are single points on HSE06's path, and the other functionals on r²SCAN's. Each member has its own lowest route, so the partner atoms can differ, as well as what the series changes. A route has a start and an end. Each is this route's own local minimum, with the reactants or the products side by side, and their lowest form can lie well under it. A site alone was relaxed once from the clean stack's structure, with no search for lower forms. Against 10 measured activation energies of H₂'s reaction with dangling bonds and of the H's loss, with zero-point terms, HSE06 was 0.35 eV off on average (16% of their size). That missed our marks, but beat predicting no change between like cases. The others' mean misses were: HISS 0.36 eV (17%), r²SCAN 0.39 eV (18%). At the Si and Ge of a channel, its barriers counted from H₂ in the gas were on average 0.33 eV too low (21%), and its energies to free an H atom 0.48 eV too high (18%). Some of the measured barriers count from H₂ dissolved in the oxide, which could move that first error by 0.1 eV (6%) either way. Those are all in Si, SiGe, SiC or SiO₂, and no other material's, passivant's or step's energy was checked."], "members": [{"member": "HCl", "HSE06": 0.6, "HISS": 0.77, "LC-ωPBE": 0.93, "r²SCAN": 0.59, "r²SCAN+rVV10": 0.61, "RPBE": 0.39}, {"member": "HF", "note": "In r²SCAN another route's start, with the reactants placed otherwise, lies 0.12 eV under this one's, so the barrier from there is that much higher. In r²SCAN another route's end, with the products placed otherwise, lies 0.43 eV under this one's, so the barrier from there is that much higher.", "HSE06": 1.06, "HISS": 1.19, "LC-ωPBE": 1.12, "r²SCAN": 1.05, "r²SCAN+rVV10": 1.05, "RPBE": 0.83}, {"member": "H₂", "note": "In HSE06 the end lies under 0.03 eV below the top, and so is hardly a minimum. In r²SCAN the end reacted as it relaxed, so it was relaxed again with H284–H285 held apart, at about a learned potential's distance. It is no minimum, and energies that count from it depend on that distance. In r²SCAN the program warned that the band's barrier is doubtful. In r²SCAN no point of the path is higher than its end, which stands for the top.", "HSE06": 0.01, "HISS": 0.05, "LC-ωPBE": 0.07, "r²SCAN": 0.0, "r²SCAN+rVV10": 0.0, "RPBE": 0.0}, {"member": "H₂O", "note": "In HSE06 and r²SCAN the step between the relaxed ends differs from its name, as Si177–O284 is bonded at both ends.", "HSE06": 0.83, "HISS": 1.11, "LC-ωPBE": 1.22, "r²SCAN": 0.81, "r²SCAN+rVV10": 0.79, "RPBE": 0.5}, {"member": "H₂S", "note": "In HSE06 and r²SCAN the step between the relaxed ends differs from its name, as Si177–S284 is bonded at both ends. In HSE06 the end lies under 0.03 eV below the top, and so is hardly a minimum. In r²SCAN the end reacted as it relaxed, so it was relaxed again with S284–H286 held apart, at about a learned potential's distance. It is no minimum, and energies that count from it depend on that distance. In r²SCAN the program warned that the band's barrier is doubtful. In r²SCAN no point of the path is higher than its end, which stands for the top.", "HSE06": 0.02, "HISS": 0.06, "LC-ωPBE": 0.09, "r²SCAN": 0.0, "r²SCAN+rVV10": 0.0, "RPBE": 0.0}, {"member": "NH₃", "note": "In HSE06 and r²SCAN the step between the relaxed ends differs from its name, as Si177–N284 is bonded at both ends.", "HSE06": 0.29, "HISS": 0.5, "LC-ωPBE": 0.53, "r²SCAN": 0.3, "r²SCAN+rVV10": 0.3, "RPBE": 0.03}], "agreement": {"margin": 0.05, "all methods": {"on_each_member's_sign": {"agree": 3, "disagree": 0, "too_close_to_tell": 3}, "on_each_pair's_order": {"agree": 11, "disagree": 1, "too_close_to_tell": 3}}, "HISS against HSE06": {"on_each_member's_sign": {"agree": 4, "disagree": 0, "too_close_to_tell": 2}, "on_each_pair's_order": {"agree": 14, "disagree": 0, "too_close_to_tell": 1}, "mean_difference": 0.145, "mean_absolute_difference_as_percent_of_the_mean_size": 31.0, "mean_absolute_difference_in_changes_between_members_as_percent_of_their_mean_size": 21.9}, "LC-ωPBE against HSE06": {"on_each_member's_sign": {"agree": 4, "disagree": 0, "too_close_to_tell": 2}, "on_each_pair's_order": {"agree": 13, "disagree": 1, "too_close_to_tell": 1}, "mean_difference": 0.192, "mean_absolute_difference_as_percent_of_the_mean_size": 40.9, "mean_absolute_difference_in_changes_between_members_as_percent_of_their_mean_size": 32.9}, "r²SCAN against HSE06": {"on_each_member's_sign": {"agree": 4, "disagree": 0, "too_close_to_tell": 2}, "on_each_pair's_order": {"agree": 14, "disagree": 0, "too_close_to_tell": 1}, "mean_difference": -0.01, "mean_absolute_difference_as_percent_of_the_mean_size": 2.8, "mean_absolute_difference_in_changes_between_members_as_percent_of_their_mean_size": 2.3}, "r²SCAN+rVV10 against HSE06": {"on_each_member's_sign": {"agree": 4, "disagree": 0, "too_close_to_tell": 2}, "on_each_pair's_order": {"agree": 14, "disagree": 0, "too_close_to_tell": 1}, "mean_difference": -0.01, "mean_absolute_difference_as_percent_of_the_mean_size": 3.6, "mean_absolute_difference_in_changes_between_members_as_percent_of_their_mean_size": 4.3}, "RPBE against HSE06": {"on_each_member's_sign": {"agree": 3, "disagree": 0, "too_close_to_tell": 3}, "on_each_pair's_order": {"agree": 12, "disagree": 0, "too_close_to_tell": 3}, "mean_difference": -0.177, "mean_absolute_difference_as_percent_of_the_mean_size": 37.7, "mean_absolute_difference_in_changes_between_members_as_percent_of_their_mean_size": 29.3}}}, {"quantity": "the reaction energy, in eV", "methods_and_checks": ["Plane-wave PAW DFT, with waves that fade out about a cutoff of 510 eV and end at 561, the one k-point (¼, ¼, ¼) and 0.01 eV of Gaussian smearing. A learned potential proposed each route, and r²SCAN and HSE06 each relaxed its ends and its elastic band, unless a member's note says otherwise. The other hybrids are single points on HSE06's path, and the other functionals on r²SCAN's. Each member has its own lowest route, so the partner atoms can differ, as well as what the series changes. A route has a start and an end. Each is this route's own local minimum, with the reactants or the products side by side, and their lowest form can lie well under it. A site alone was relaxed once from the clean stack's structure, with no search for lower forms. Against 10 measured activation energies of H₂'s reaction with dangling bonds and of the H's loss, with zero-point terms, HSE06 was 0.35 eV off on average (16% of their size). That missed our marks, but beat predicting no change between like cases. The others' mean misses were: HISS 0.36 eV (17%), r²SCAN 0.39 eV (18%). At the Si and Ge of a channel, its barriers counted from H₂ in the gas were on average 0.33 eV too low (21%), and its energies to free an H atom 0.48 eV too high (18%). Some of the measured barriers count from H₂ dissolved in the oxide, which could move that first error by 0.1 eV (6%) either way. Those are all in Si, SiGe, SiC or SiO₂, and no other material's, passivant's or step's energy was checked."], "members": [{"member": "HCl", "HSE06": -0.35, "HISS": -0.52, "LC-ωPBE": -0.64, "r²SCAN": -0.44, "r²SCAN+rVV10": -0.47, "RPBE": -0.12}, {"member": "HF", "note": "In r²SCAN another route's start, with the reactants placed otherwise, lies 0.12 eV under this one's, so the barrier from there is that much higher. In r²SCAN another route's end, with the products placed otherwise, lies 0.43 eV under this one's, so the barrier from there is that much higher.", "HSE06": -0.05, "HISS": -0.08, "LC-ωPBE": -0.14, "r²SCAN": -0.11, "r²SCAN+rVV10": -0.11, "RPBE": 0.01}, {"member": "H₂", "note": "In HSE06 the end lies under 0.03 eV below the top, and so is hardly a minimum. In r²SCAN the end reacted as it relaxed, so it was relaxed again with H284–H285 held apart, at about a learned potential's distance. It is no minimum, and energies that count from it depend on that distance. In r²SCAN the program warned that the band's barrier is doubtful. In r²SCAN no point of the path is higher than its end, which stands for the top.", "HSE06": 0.59, "HISS": 0.54, "LC-ωPBE": 0.5, "r²SCAN": 0.6, "r²SCAN+rVV10": 0.59, "RPBE": 0.73}, {"member": "H₂O", "note": "In HSE06 and r²SCAN the step between the relaxed ends differs from its name, as Si177–O284 is bonded at both ends.", "HSE06": 0.16, "HISS": -0.03, "LC-ωPBE": -0.16, "r²SCAN": 0.01, "r²SCAN+rVV10": -0.01, "RPBE": 0.32}, {"member": "H₂S", "note": "In HSE06 and r²SCAN the step between the relaxed ends differs from its name, as Si177–S284 is bonded at both ends. In HSE06 the end lies under 0.03 eV below the top, and so is hardly a minimum. In r²SCAN the end reacted as it relaxed, so it was relaxed again with S284–H286 held apart, at about a learned potential's distance. It is no minimum, and energies that count from it depend on that distance. In r²SCAN the program warned that the band's barrier is doubtful. In r²SCAN no point of the path is higher than its end, which stands for the top.", "HSE06": 0.22, "HISS": 0.11, "LC-ωPBE": -0.01, "r²SCAN": 0.19, "r²SCAN+rVV10": 0.17, "RPBE": 0.38}], "agreement": {"margin": 0.05, "all methods": {"on_each_member's_sign": {"agree": 2, "disagree": 1, "too_close_to_tell": 2}, "on_each_pair's_order": {"agree": 9, "disagree": 0, "too_close_to_tell": 1}}, "HISS against HSE06": {"on_each_member's_sign": {"agree": 3, "disagree": 0, "too_close_to_tell": 2}, "on_each_pair's_order": {"agree": 9, "disagree": 0, "too_close_to_tell": 1}, "mean_difference": -0.11, "mean_absolute_difference_as_percent_of_the_mean_size": 40.1, "mean_absolute_difference_in_changes_between_members_as_percent_of_their_mean_size": 20.5}, "LC-ωPBE against HSE06": {"on_each_member's_sign": {"agree": 2, "disagree": 1, "too_close_to_tell": 2}, "on_each_pair's_order": {"agree": 9, "disagree": 0, "too_close_to_tell": 1}, "mean_difference": -0.204, "mean_absolute_difference_as_percent_of_the_mean_size": 74.5, "mean_absolute_difference_in_changes_between_members_as_percent_of_their_mean_size": 30.7}, "r²SCAN against HSE06": {"on_each_member's_sign": {"agree": 3, "disagree": 0, "too_close_to_tell": 2}, "on_each_pair's_order": {"agree": 10, "disagree": 0}, "mean_difference": -0.064, "mean_absolute_difference_as_percent_of_the_mean_size": 24.8, "mean_absolute_difference_in_changes_between_members_as_percent_of_their_mean_size": 17.7}, "r²SCAN+rVV10 against HSE06": {"on_each_member's_sign": {"agree": 3, "disagree": 0, "too_close_to_tell": 2}, "on_each_pair's_order": {"agree": 10, "disagree": 0}, "mean_difference": -0.08, "mean_absolute_difference_as_percent_of_the_mean_size": 29.2, "mean_absolute_difference_in_changes_between_members_as_percent_of_their_mean_size": 19.1}, "RPBE against HSE06": {"on_each_member's_sign": {"agree": 4, "disagree": 0, "too_close_to_tell": 1}, "on_each_pair's_order": {"agree": 10, "disagree": 0}, "mean_difference": 0.15, "mean_absolute_difference_as_percent_of_the_mean_size": 54.7, "mean_absolute_difference_in_changes_between_members_as_percent_of_their_mean_size": 16.7}}}, {"quantity": "the top's height over the separated reactants, with the site neutral, any molecule in the gas and any carrier at the band edge of 4H-SiC, in eV", "methods_and_checks": ["Plane-wave PAW DFT, with waves that fade out about a cutoff of 510 eV and end at 561, the one k-point (¼, ¼, ¼) and 0.01 eV of Gaussian smearing. A learned potential proposed each route, and r²SCAN and HSE06 each relaxed its ends and its elastic band, unless a member's note says otherwise. The other hybrids are single points on HSE06's path, and the other functionals on r²SCAN's. Each member has its own lowest route, so the partner atoms can differ, as well as what the series changes. A route has a start and an end. Each is this route's own local minimum, with the reactants or the products side by side, and their lowest form can lie well under it. A site alone was relaxed once from the clean stack's structure, with no search for lower forms. Against 10 measured activation energies of H₂'s reaction with dangling bonds and of the H's loss, with zero-point terms, HSE06 was 0.35 eV off on average (16% of their size). That missed our marks, but beat predicting no change between like cases. The others' mean misses were: HISS 0.36 eV (17%), r²SCAN 0.39 eV (18%). At the Si and Ge of a channel, its barriers counted from H₂ in the gas were on average 0.33 eV too low (21%), and its energies to free an H atom 0.48 eV too high (18%). Some of the measured barriers count from H₂ dissolved in the oxide, which could move that first error by 0.1 eV (6%) either way. Those are all in Si, SiGe, SiC or SiO₂, and no other material's, passivant's or step's energy was checked."], "members": [{"member": "HCl", "HSE06": 1.2, "HISS": 1.21, "LC-ωPBE": 1.36, "r²SCAN": 0.88, "r²SCAN+rVV10": 0.54, "RPBE": 1.71}, {"member": "HF", "note": "In r²SCAN another route's start, with the reactants placed otherwise, lies 0.12 eV under this one's, so the barrier from there is that much higher. In r²SCAN another route's end, with the products placed otherwise, lies 0.43 eV under this one's, so the barrier from there is that much higher.", "HSE06": 1.2, "HISS": 1.27, "LC-ωPBE": 1.17, "r²SCAN": 0.91, "r²SCAN+rVV10": 0.74, "RPBE": 1.36}, {"member": "H₂", "note": "In HSE06 the end lies under 0.03 eV below the top, and so is hardly a minimum. In r²SCAN the end reacted as it relaxed, so it was relaxed again with H284–H285 held apart, at about a learned potential's distance. It is no minimum, and energies that count from it depend on that distance. In r²SCAN the program warned that the band's barrier is doubtful. In r²SCAN no point of the path is higher than its end, which stands for the top.", "HSE06": 0.85, "HISS": 0.79, "LC-ωPBE": 0.8, "r²SCAN": 0.76, "r²SCAN+rVV10": 0.64, "RPBE": 1.2}, {"member": "H₂O", "note": "In HSE06 and r²SCAN the step between the relaxed ends differs from its name, as Si177–O284 is bonded at both ends.", "HSE06": 0.97, "HISS": 1.09, "LC-ωPBE": 1.19, "r²SCAN": 0.61, "r²SCAN+rVV10": 0.35, "RPBE": 1.19}, {"member": "H₂S", "note": "In HSE06 and r²SCAN the step between the relaxed ends differs from its name, as Si177–S284 is bonded at both ends. In HSE06 the end lies under 0.03 eV below the top, and so is hardly a minimum. In r²SCAN the end reacted as it relaxed, so it was relaxed again with S284–H286 held apart, at about a learned potential's distance. It is no minimum, and energies that count from it depend on that distance. In r²SCAN the program warned that the band's barrier is doubtful. In r²SCAN no point of the path is higher than its end, which stands for the top.", "HSE06": 1.17, "HISS": 1.05, "LC-ωPBE": 1.07, "r²SCAN": 0.82, "r²SCAN+rVV10": 0.41, "RPBE": 1.97}, {"member": "NH₃", "note": "In HSE06 and r²SCAN the step between the relaxed ends differs from its name, as Si177–N284 is bonded at both ends.", "HSE06": 1.04, "HISS": 1.08, "LC-ωPBE": 1.07, "r²SCAN": 0.71, "r²SCAN+rVV10": 0.41, "RPBE": 1.44}], "agreement": {"margin": 0.05, "all methods": {"on_each_member's_sign": {"agree": 6, "disagree": 0}, "on_each_pair's_order": {"agree": 3, "disagree": 10, "too_close_to_tell": 2}}, "HISS against HSE06": {"on_each_member's_sign": {"agree": 6, "disagree": 0}, "on_each_pair's_order": {"agree": 9, "disagree": 0, "too_close_to_tell": 6}, "mean_difference": 0.01, "mean_absolute_difference_as_percent_of_the_mean_size": 6.5, "mean_absolute_difference_in_changes_between_members_as_percent_of_their_mean_size": 63.0}, "LC-ωPBE against HSE06": {"on_each_member's_sign": {"agree": 6, "disagree": 0}, "on_each_pair's_order": {"agree": 8, "disagree": 2, "too_close_to_tell": 5}, "mean_difference": 0.0383, "mean_absolute_difference_as_percent_of_the_mean_size": 9.2, "mean_absolute_difference_in_changes_between_members_as_percent_of_their_mean_size": 89.1}, "r²SCAN against HSE06": {"on_each_member's_sign": {"agree": 6, "disagree": 0}, "on_each_pair's_order": {"agree": 10, "disagree": 1, "too_close_to_tell": 4}, "mean_difference": -0.29, "mean_absolute_difference_as_percent_of_the_mean_size": 27.1, "mean_absolute_difference_in_changes_between_members_as_percent_of_their_mean_size": 59.9}, "r²SCAN+rVV10 against HSE06": {"on_each_member's_sign": {"agree": 6, "disagree": 0}, "on_each_pair's_order": {"agree": 7, "disagree": 4, "too_close_to_tell": 4}, "mean_difference": -0.557, "mean_absolute_difference_as_percent_of_the_mean_size": 51.9, "mean_absolute_difference_in_changes_between_members_as_percent_of_their_mean_size": 130.7}, "RPBE against HSE06": {"on_each_member's_sign": {"agree": 6, "disagree": 0}, "on_each_pair's_order": {"agree": 10, "disagree": 1, "too_close_to_tell": 4}, "mean_difference": 0.407, "mean_absolute_difference_as_percent_of_the_mean_size": 37.9, "mean_absolute_difference_in_changes_between_members_as_percent_of_their_mean_size": 160.3}}}, {"quantity": "the reaction energy between the separated reactants and products, in eV", "methods_and_checks": ["Plane-wave PAW DFT, with waves that fade out about a cutoff of 510 eV and end at 561, the one k-point (¼, ¼, ¼) and 0.01 eV of Gaussian smearing. A learned potential proposed each route, and r²SCAN and HSE06 each relaxed its ends and its elastic band, unless a member's note says otherwise. The other hybrids are single points on HSE06's path, and the other functionals on r²SCAN's. Each member has its own lowest route, so the partner atoms can differ, as well as what the series changes. A route has a start and an end. Each is this route's own local minimum, with the reactants or the products side by side, and their lowest form can lie well under it. A site alone was relaxed once from the clean stack's structure, with no search for lower forms. Against 10 measured activation energies of H₂'s reaction with dangling bonds and of the H's loss, with zero-point terms, HSE06 was 0.35 eV off on average (16% of their size). That missed our marks, but beat predicting no change between like cases. The others' mean misses were: HISS 0.36 eV (17%), r²SCAN 0.39 eV (18%). At the Si and Ge of a channel, its barriers counted from H₂ in the gas were on average 0.33 eV too low (21%), and its energies to free an H atom 0.48 eV too high (18%). Some of the measured barriers count from H₂ dissolved in the oxide, which could move that first error by 0.1 eV (6%) either way. Those are all in Si, SiGe, SiC or SiO₂, and no other material's, passivant's or step's energy was checked."], "members": [{"member": "HCl", "HSE06": 0.4, "HISS": 0.26, "LC-ωPBE": 0.24, "r²SCAN": 0.27, "r²SCAN+rVV10": 0.0, "RPBE": 0.96}, {"member": "HF", "note": "In r²SCAN another route's start, with the reactants placed otherwise, lies 0.12 eV under this one's, so the barrier from there is that much higher. In r²SCAN another route's end, with the products placed otherwise, lies 0.43 eV under this one's, so the barrier from there is that much higher.", "HSE06": -0.45, "HISS": -0.58, "LC-ωPBE": -0.61, "r²SCAN": -0.58, "r²SCAN+rVV10": -0.68, "RPBE": -0.15}, {"member": "H₂", "note": "In HSE06 the end lies under 0.03 eV below the top, and so is hardly a minimum. In r²SCAN the end reacted as it relaxed, so it was relaxed again with H284–H285 held apart, at about a learned potential's distance. It is no minimum, and energies that count from it depend on that distance. In r²SCAN the program warned that the band's barrier is doubtful. In r²SCAN no point of the path is higher than its end, which stands for the top.", "HSE06": 0.68, "HISS": 0.6, "LC-ωPBE": 0.57, "r²SCAN": 0.78, "r²SCAN+rVV10": 0.75, "RPBE": 0.9}], "agreement": {"margin": 0.05, "all methods": {"on_each_member's_sign": {"agree": 2, "disagree": 0, "too_close_to_tell": 1}, "on_each_pair's_order": {"agree": 2, "disagree": 1}}, "HISS against HSE06": {"on_each_member's_sign": {"agree": 3, "disagree": 0}, "on_each_pair's_order": {"agree": 3, "disagree": 0}, "mean_difference": -0.117, "mean_absolute_difference_as_percent_of_the_mean_size": 22.9, "mean_absolute_difference_in_changes_between_members_as_percent_of_their_mean_size": 5.3}, "LC-ωPBE against HSE06": {"on_each_member's_sign": {"agree": 3, "disagree": 0}, "on_each_pair's_order": {"agree": 3, "disagree": 0}, "mean_difference": -0.143, "mean_absolute_difference_as_percent_of_the_mean_size": 28.1, "mean_absolute_difference_in_changes_between_members_as_percent_of_their_mean_size": 4.4}, "r²SCAN against HSE06": {"on_each_member's_sign": {"agree": 3, "disagree": 0}, "on_each_pair's_order": {"agree": 3, "disagree": 0}, "mean_difference": -0.0533, "mean_absolute_difference_as_percent_of_the_mean_size": 23.5, "mean_absolute_difference_in_changes_between_members_as_percent_of_their_mean_size": 20.4}, "r²SCAN+rVV10 against HSE06": {"on_each_member's_sign": {"agree": 2, "disagree": 0, "too_close_to_tell": 1}, "on_each_pair's_order": {"agree": 3, "disagree": 0}, "mean_difference": -0.187, "mean_absolute_difference_as_percent_of_the_mean_size": 45.8, "mean_absolute_difference_in_changes_between_members_as_percent_of_their_mean_size": 41.6}, "RPBE against HSE06": {"on_each_member's_sign": {"agree": 3, "disagree": 0}, "on_each_pair's_order": {"agree": 2, "disagree": 1}, "mean_difference": 0.36, "mean_absolute_difference_as_percent_of_the_mean_size": 70.6, "mean_absolute_difference_in_changes_between_members_as_percent_of_their_mean_size": 30.1}}}]}